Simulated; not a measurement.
{"formula": "KLaSe2", "space_group": "R-3m", "property": "effective masses", "method": {"name": "r²SCAN+rVV10 without spin–orbit coupling or phonons, as the bare bands' conductivity masses, averaged over each edge's carriers at 300 K", "program": "The DFT code and BoltzTraP2 26.3.1", "known_error": "In our tests against HSE06 with spin–orbit coupling, r²SCAN's mean masses were 8% off for the electrons of 12 semiconductors and 13% off for the holes of nine, which were mostly too light."}, "notes": ["A carrier's mass is the harmonic mean over directions.", "The distance to the next band is the least at one k-point, among the states within 0.1 eV of the edge.", "Spin–orbit coupling splits a degenerate valence top, and can make the holes' density-of-states mass lighter.", "Coordinates of k are in the reciprocal axes of the conventional cell.", "The remaining notes are on the crystal's structure and ground state.", "The gap in r²SCAN+rVV10 is typically 20 to 30% too narrow, by our tests."], "structure": {"cell": {"a": 4.417, "c": 22.6}, "sites": [["K", "3a", 0, 0, 0], ["La", "3b", 0, 0, 0.5], ["Se", "6c", 0, 0, 0.2386]], "relaxed_in": "r²SCAN+rVV10", "starting_structure": "a calculated one, made by putting other elements into a structure from the Materials Project or the Crystallography Open Database and relaxing it with the learned potential PET-OMat"}, "values": {"electron_mass_mₑ": 0.65, "electron_masses_by_direction_mₑ": {"in the ab plane": 0.64, "along c": 0.69}, "electron_density_of_states_mass_mₑ": 1.6, "effective_density_of_conduction_states_at_300_K_per_cm3": 4.9e+19, "conduction_bottom_at": "zone-boundary point k = (0, 0.5, 1)", "distance_to_the_next_conduction_band_eV": 1.01, "hole_mass_mₑ": 1.2, "hole_masses_by_direction_mₑ": {"in the ab plane": 0.95, "along c": 3.0}, "hole_density_of_states_mass_mₑ": 2.1, "effective_density_of_valence_states_at_300_K_per_cm3": 7.7e+19, "valence_top_at": "Γ", "distance_to_the_next_valence_band_eV": 0.0}, "ground_state": {"method": "r²SCAN+rVV10", "program": "dft", "energy_above_hull_meV_per_atom": 0, "magnetic_order": "none"}, "notes_on_the_results": {"notes": ["Two bands meet at the valence top, to within 5 meV."]}, "run_times": {"this_property": ["r²SCAN+rVV10 single point with band energies, 4 runs (4 atoms, 75 k-points): from 5 s (bands at 98 k-points) to 10 s (bands at 253 k-points) on 4 vCPUs (AMD EPYC), summing to 31 s.", "r²SCAN+rVV10 single point with band energies, 2 runs (4 atoms, 75 k-points, bands at 320 k-points): 7 to 9 s each on 16 vCPUs (AMD EPYC).", "BoltzTraP2, band interpolation and Boltzmann transport (4 atoms, 4 bands, 658 irreducible k-points): 40 s on 4 vCPUs (AMD EPYC).", "Together these used 9.0 vCPU-minutes."]}}